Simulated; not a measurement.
{"formula": "CaLa2YCo", "space_group": "P4/mmm", "property": "orbital make-up of the electronic states", "method": {"name": "r²SCAN, with Löwdin's projections of the states", "program": "our DFT code", "known_error": "In our tests on 61 crystals, our DFT code and VASP agreed within 0.05 eV on a centre and 1 point on a share nine times in ten, but another choice of orbitals often changes a share by 10 to 60% of itself, and typically moves a centre by 0.1 eV, or by 0.3 for an early metal's d and 0.7 for a metal's p."}, "notes": ["Our DFT code projects the states on free atoms' orbitals, made orthogonal by Löwdin's method, and our own script averages over energy, so counts and shares are approximate.", "A shell's centre is the mean energy of the middle 80% of its filled states, over all its element's atoms, and its marks are the means around their 10% and 90% points. Its count includes its share of the bonds, so a formally empty shell has one too.", "Energies are from the Fermi level, and states are counted down to −12 eV, or −17 for La 5d and Y 4d. A shell may have gaps between its marks, so its centre is a mean and needn't be a level. Weight in a distant band can pull a mark far out, and the centre too.", "Densities of states are of both spins, and are converged to about 5%, except beside narrow peaks and in dips. Those at the Fermi level are averaged over about 0.1 eV, so beside a steep edge they take in its tail.", "The rest of the states lies in shells that aren't named, such as most elements' outer s, or in no orbital, as between the atoms. Most metals' empty p shells aren't projected on, so their neighbours' counts and shares take in part of that weight.", "The empty d shell of Ca is projected on for the shares, and not for the counts.", "The d shells of Ca, La and Y are wide enough to take in part of the neighbours' states, so their weight in the filled states and at the Fermi level can be too high.", "The f shell of La is empty in the free atom, so its count is mixed in from other states, and its weight in the filled states and at the Fermi level depends much on the projection.", "The remaining notes are on the crystal's structure and ground state.", "r²SCAN puts the magnetic metals Cr, Fe and Co too low in energy beside many of their compounds, so one that has been made can seem unstable, most of all where that element is among its competing phases."], "structure": {"cell": {"a": 5.387, "c": 5.695}, "sites": [["Ca", "1a", 0, 0, 0], ["La", "2e", 0, 0.5, 0.5], ["Y", "1c", 0.5, 0.5, 0], ["Co", "1d", 0.5, 0.5, 0.5]], "relaxed_in": "r²SCAN", "starting_structure": "a calculated one from the Alexandria database"}, "values": {"filled_shells": {"La 5d": {"electrons_per_atom": 2.5, "centre_eV": -1.48, "lower_mark_eV": -2.6, "upper_mark_eV": -0.2}, "La 4f": {"electrons_per_atom": 0.2, "centre_eV": -1.2, "lower_mark_eV": -2.1, "upper_mark_eV": -0.1}, "Y 4d": {"electrons_per_atom": 1.8, "centre_eV": -1.21, "lower_mark_eV": -2.4, "upper_mark_eV": -0.2}, "Co 3d": {"electrons_per_atom": 7.9, "centre_eV": -1.88, "lower_mark_eV": -2.3, "upper_mark_eV": -1.2}}, "states_at_the_fermi_level_per_eV_per_atom": 1.24, "mean_states_per_eV_per_atom_in_ranges_from_the_fermi_level": {"−1.5 to 0 eV": 0.95, "−0.3 to 0 eV": 0.93, "0 to 0.3 eV": 1.53, "0 to 1.5 eV": 1.5}, "shares_at_the_fermi_level_percent": {"La 5d": 45, "Y 4d": 21, "Ca 3d": 10, "Co 3d": 6, "La 4f": 5, "the rest": 13}, "states_at_the_fermi_level_per_eV_per_atom_of_its_element": {"Ca 3d": 0.59, "La 5d": 1.41, "La 4f": 0.15, "Y 4d": 1.31, "Co 3d": 0.37}}, "ground_state": {"method": "r²SCAN", "program": "our DFT code", "energy_above_hull_meV_per_atom": 73, "magnetic_order": "none"}, "notes_on_the_results": {"notes": ["Within 1.5 eV of the Fermi level the density of states, per eV and atom and averaged over about 0.1 eV, is highest (1.81) at +1.20 eV. Within 1.5 eV of the Fermi level it is lowest (0.61) at −0.80 eV."]}, "run_times": {"this_property": ["Our DFT code, r²SCAN single point with density of states, 2 runs (5 atoms, 294 k-points, 12×12×12 k-mesh for the density of states): 43 to 45 s each on 4 vCPUs (AMD EPYC).", "Of these, the runs added for the analysis of the shells (methods run: r²SCAN) used 2.9 vCPU-minutes.", "Of these, the runs added for the analysis of the Fermi level (methods run: r²SCAN) used 3.0 vCPU-minutes.", "A calculation may also rest on runs that weren't added for it."]}}